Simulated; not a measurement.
{"material": "amorphous Sr₀.₆Zn₀.₄O₁ on monolayer MoSe₂", "family": "amorphous insulators on monolayer channels", "design": {"channel": "MoSe2", "host": "Sr", "guest": "Zn", "share": 0.4, "nitrogen": 0}, "what": "one periodic stack of amorphous Sr₀.₆Zn₀.₄O₁ and monolayer MoSe₂, with two interfaces", "formula": "Mo12Sr40Zn27H8O71Se24", "method": "A stack is periodic, with one perfect trigonal prismatic sheet of 12 formula units between the two faces of a film of the insulator. The film was melted and quenched alone by the learned potential PET-MAD, with every mass set to 25 u, and four hydrogens on each face, which extra anions balance (two H₂O in an oxide). Restraints kept it within 21 Å, the anions apart, and each hydrogen on an anion near its face. That potential, with D3's dispersion, laid the sheet on the film and set the stack's height. Then r²SCAN+rVV10 relaxed its atoms for up to about eight steps at Γ, and r²SCAN at one other k-point lined up the sheet and the film's middle by the potentials at their atoms. The insulator's edges are medians over 6 cells of the glass alone, which PET-MAD quenched and r²SCAN relaxed. They are from PBE0 with 1/ε∞ of exact exchange, in one snapshot of PET-MAD's zero-point and 300 K vibrations. The sheet is cut from the 2H crystal, as r²SCAN+rVV10 relaxes that. Its edges are the free sheet's in HSE06, each moved as spin–orbit coupling moves r²SCAN's. The code is our DFT code, but for the crystal, the spin–orbit shifts and the glass's ε∞, which are VASP's.", "check_against_measurements": {"summary": "This method failed its check, against 20 barriers for holes by photoemission on MoS₂ and WS₂ of one or more layers. A change of insulator was 1.31 eV off (root mean square), where 0.5 was allowed and predicting no change gives 1.28. The values were 1.0 eV off, and the worst, one each of TiO₂ and ZnO, 2.5 eV. Three changes of channel on silica were 0.95 eV off, against 0.57. Six conduction edges by internal photoemission were from 0.4 eV too low to 1.4 eV too high. These figures are from before hydrogen was tethered to the anions in the melt. The channel's gap, which the barrier for electrons subtracts, is unchecked, as are the density, the permittivity and the bonds.", "properties": {}}, "caveats": ["The barriers rest on the dipoles of the film's faces, which the potential and the assumed amount of hydrogen set, and the standard errors leave that out. The potential feels no long-range field, and nothing keeps a film unpolarised. So a stack's barriers are for the film's middle, between faces whose own can differ by 2 eV. An insulator that is grown on a sheet may meet it quite differently, and its screening of the sheet's gap isn't included.", "A stack has a gap if r²SCAN gives it over 0.3 eV at its one k-point. The others are averaged in, and the mean is unsound if they are the majority.", "By our own rule, a cell is partly crystallised if its cations' strongest Bragg peak is over half a perfect crystal's. Glassy ones have 0.15 to 0.4 of it, and some lie between.", "The hybrid's gaps of these glasses can miss those of real films by about 2 eV either way. Silica's is 9.9 eV against a measured 8.9 (Afanas'ev and Stesmans, 2000).", "The quick quench leaves defects in some films, such as molecules of water, or silicon with under four anions."], "this_stack": {"electron_barrier_ev": null, "hole_barrier_ev": null, "r2scan_gap_at_one_k_point_ev": 0.116}, "mean_of_all_stacks": {"electron_barrier_ev": null, "hole_barrier_ev": null, "percent_with_a_gap": 25.0}, "partly_crystallised": false, "strongest_bragg_peak_of_the_cations": 0.259, "closest_pair_across_without_hydrogen": {"atoms": "Se–O", "angstrom": 2.93}, "hydrogens_on_no_anion": 0, "oxygens_with_two_or_more_hydrogens": 0, "quench_ps": 15.3, "structure_from_learned_potential": {"lattice_angstrom": [[11.46, 0.0, 0.0], [-5.73, 9.924, 0.0], [0.0, 0.0, 27.155]], "sites_fractional": [["Mo", 0.1564, 0.6611, 0.0614], ["Se", 0.825, 0.3279, 0.9997], ["Se", 0.8224, 0.3277, 0.122], ["Mo", 0.3213, 0.9943, 0.0601], ["Se", 0.9906, 0.6624, 0.0005], ["Se", 0.9898, 0.6599, 0.1225], ["Mo", 0.1564, 0.161, 0.0627], ["Se", 0.824, 0.8285, 0.0036], ["Se", 0.8246, 0.8283, 0.1223], ["Mo", 0.3238, 0.4952, 0.0621], ["Se", 0.9888, 0.1605, 0.0023], ["Se", 0.9902, 0.1623, 0.1235], ["Mo", 0.4915, 0.8286, 0.0614], ["Se", 0.157, 0.494, 0.0009], ["Se", 0.1567, 0.4951, 0.1226], ["Mo", 0.4895, 0.329, 0.0608], ["Se", 0.1543, 0.9956, 0.0007], ["Se", 0.1588, 0.995, 0.1231], ["Mo", 0.6556, 0.6601, 0.0624], ["Se", 0.3206, 0.3274, 0.0012], ["Se", 0.3247, 0.3289, 0.1231], ["Mo", 0.823, 0.9962, 0.063], ["Se", 0.4906, 0.6612, 0.0006], ["Se", 0.49, 0.6621, 0.1228], ["Mo", 0.6579, 0.1613, 0.0606], ["Se", 0.3236, 0.8273, 0.0003], ["Se", 0.3248, 0.8301, 0.1207], ["Mo", 0.8237, 0.4943, 0.061], ["Se", 0.4899, 0.1616, 0.9994], ["Se", 0.4884, 0.1607, 0.1197], ["Mo", 0.9926, 0.8287, 0.0625], ["Se", 0.6572, 0.4959, 0.0004], ["Se", 0.6567, 0.4927, 0.1224], ["Mo", 0.9898, 0.328, 0.062], ["Se", 0.658, 0.9936, 0.0004], ["Se", 0.6556, 0.9963, 0.1229], ["O", 0.1808, 0.2219, 0.6498], ["O", 0.9355, 0.8072, 0.396], ["O", 0.7919, 0.4744, 0.4144], ["O", 0.1813, 0.9484, 0.8852], ["O", 0.7197, 0.023, 0.3511], ["O", 0.1101, 0.5344, 0.7051], ["Zn", 0.9727, 0.9783, 0.4182], ["O", 0.4561, 0.3244, 0.5774], ["Zn", 0.0782, 0.5589, 0.7757], ["O", 0.582, 0.9705, 0.7891], ["O", 0.2239, 0.4796, 0.2982], ["Sr", 0.3829, 0.7592, 0.7627], ["O", 0.6032, 0.241, 0.2251], ["O", 0.2627, 0.7189, 0.4933], ["Sr", 0.7193, 0.5449, 0.5864], ["O", 0.9798, 0.8975, 0.81], ["Zn", 0.9258, 0.5012, 0.3686], ["O", 0.0813, 0.6403, 0.3363], ["Sr", 0.0169, 0.2413, 0.4682], ["Sr", 0.4924, 0.3398, 0.7772], ["O", 0.7762, 0.2001, 0.4865], ["Sr", 0.939, 0.9708, 0.6505], ["Sr", 0.1229, 0.7123, 0.8772], ["Sr", 0.7463, 0.0874, 0.7209], ["O", 0.5163, 0.2414, 0.433], ["O", 0.2297, 0.0371, 0.2774], ["Sr", 0.2788, 0.0925, 0.6757], ["O", 0.3699, 0.2876, 0.3408], ["O", 0.859, 0.636, 0.2551], ["O", 0.1955, 0.4829, 0.8026], ["O", 0.0539, 0.1488, 0.3806], ["O", 0.5054, 0.8986, 0.2592], ["Sr", 0.3216, 0.1981, 0.8896], ["Sr", 0.2162, 0.1298, 0.5543], ["Sr", 0.1175, 0.764, 0.6809], ["Sr", 0.8623, 0.4365, 0.4926], ["Sr", 0.0216, 0.4795, 0.2653], ["O", 0.6107, 0.9033, 0.537], ["Sr", 0.7139, 0.7902, 0.3622], ["O", 0.7957, 0.9251, 0.455], ["O", 0.4635, 0.0848, 0.6111], ["Sr", 0.6341, 0.3833, 0.2967], ["Zn", 0.0638, 0.2718, 0.6143], ["Sr", 0.1029, 0.6044, 0.573], ["Sr", 0.4557, 0.8992, 0.35], ["O", 0.7334, 0.3322, 0.5919], ["Zn", 0.0202, 0.9535, 0.8779], ["O", 0.3688, 0.8552, 0.8783], ["O", 0.573, 0.387, 0.6823], ["Zn", 0.0655, 0.054, 0.7642], ["O", 0.1958, 0.7111, 0.2284], ["O", 0.2579, 0.1817, 0.7603], ["O", 0.7575, 0.2856, 0.7698], ["O", 0.1609, 0.7516, 0.79], ["Zn", 0.9844, 0.7829, 0.5743], ["Sr", 0.4779, 0.7255, 0.4635], ["O", 0.4578, 0.5942, 0.54], ["Sr", 0.6364, 0.6026, 0.8738], ["Sr", 0.1364, 0.8393, 0.4562], ["O", 0.4814, 0.1767, 0.8363], ["Zn", 0.1592, 0.5665, 0.4573], ["Sr", 0.3902, 0.6689, 0.2453], ["Sr", 0.7256, 0.6306, 0.7127], ["Zn", 0.6917, 0.0103, 0.4754], ["O", 0.8214, 0.8452, 0.8912], ["Sr", 0.4168, 0.509, 0.3502], ["Sr", 0.1605, 0.2075, 0.2921], ["Sr", 0.3844, 0.0033, 0.2311], ["Sr", 0.3942, 0.8945, 0.5515], ["O", 0.9341, 0.6294, 0.6244], ["Zn", 0.5404, 0.8911, 0.856], ["O", 0.0721, 0.1521, 0.8856], ["O", 0.2043, 0.4651, 0.6076], ["Zn", 0.1899, 0.564, 0.3567], ["Sr", 0.0545, 0.8315, 0.3175], ["Zn", 0.4193, 0.0414, 0.4385], ["Sr", 0.9638, 0.2844, 0.8382], ["O", 0.0722, 0.0256, 0.4798], ["O", 0.113, 0.9345, 0.6087], ["Sr", 0.5556, 0.2235, 0.5231], ["O", 0.7163, 0.0729, 0.872], ["Sr", 0.7725, 0.9056, 0.8053], ["Zn", 0.8114, 0.4702, 0.795], ["O", 0.9134, 0.6022, 0.7378], ["Sr", 0.7107, 0.125, 0.2715], ["Sr", 0.4115, 0.4543, 0.6367], ["Sr", 0.8669, 0.4201, 0.6769], ["O", 0.8981, 0.933, 0.2985], ["O", 0.0482, 0.4452, 0.4105], ["O", 0.2917, 0.7632, 0.6248], ["O", 0.9737, 0.6762, 0.5165], ["Zn", 0.5608, 0.2713, 0.6291], ["O", 0.0805, 0.4393, 0.5147], ["Zn", 0.624, 0.7613, 0.5705], ["O", 0.648, 0.4671, 0.5024], ["O", 0.3635, 0.6715, 0.3864], ["O", 0.819, 0.7985, 0.5552], ["Zn", 0.9056, 0.9688, 0.5211], ["O", 0.586, 0.5893, 0.4163], ["O", 0.28, 0.9811, 0.387], ["Sr", 0.2792, 0.1949, 0.4256], ["Sr", 0.7549, 0.1251, 0.5866], ["O", 0.9631, 0.233, 0.249], ["O", 0.5172, 0.7145, 0.8383], ["O", 0.417, 0.6255, 0.6999], ["O", 0.9136, 0.2283, 0.6589], ["Zn", 0.3594, 0.1146, 0.3316], ["Zn", 0.2562, 0.4667, 0.5376], ["Zn", 0.4427, 0.9416, 0.6581], ["O", 0.9544, 0.1385, 0.7708], ["O", 0.9604, 0.4974, 0.8369], ["Sr", 0.7964, 0.6963, 0.4683], ["O", 0.3308, 0.0331, 0.5007], ["O", 0.6124, 0.9491, 0.6504], ["Zn", 0.8958, 0.067, 0.3416], ["O", 0.6319, 0.6715, 0.6304], ["O", 0.2784, 0.3382, 0.4942], ["O", 0.0563, 0.9192, 0.7154], ["Zn", 0.6206, 0.1493, 0.8127], ["Sr", 0.7619, 0.778, 0.2398], ["O", 0.971, 0.127, 0.5628], ["O", 0.4198, 0.4175, 0.8563], ["O", 0.7484, 0.8555, 0.7189], ["O", 0.5342, 0.137, 0.3208], ["O", 0.6936, 0.546, 0.7996], ["Sr", 0.7019, 0.2124, 0.3922], ["O", 0.579, 0.648, 0.2895], ["O", 0.8237, 0.3572, 0.3184], ["Zn", 0.997, 0.7713, 0.7717], ["Zn", 0.4678, 0.4359, 0.518], ["O", 0.5329, 0.9655, 0.4357], ["Zn", 0.2674, 0.6066, 0.6608], ["Zn", 0.5906, 0.7812, 0.6755], ["Zn", 0.3553, 0.5277, 0.8343], ["O", 0.3524, 0.9409, 0.7162], ["Sr", 0.2899, 0.9902, 0.796], ["Sr", 0.1362, 0.3286, 0.7243], ["Zn", 0.6078, 0.434, 0.4282], ["H", 0.1744, 0.7193, 0.1949], ["H", 0.9065, 0.6379, 0.2256], ["H", 0.9654, 0.199, 0.2168], ["H", 0.6385, 0.2843, 0.194], ["H", 0.3662, 0.9339, 0.8903], ["H", 0.7153, 0.0939, 0.9063], ["H", 0.0487, 0.1573, 0.9192], ["H", 0.7983, 0.883, 0.9185]]}, "structure_after_r2scan": {"lattice_angstrom": [[11.46, 0.0, 0.0], [-5.73, 9.924, 0.0], [0.0, 0.0, 27.155]], "sites_fractional": [["Mo", 0.0945, 0.6539, 0.0593], ["Se", 0.7611, 0.321, 0.9973], ["Se", 0.7625, 0.3205, 0.1195], ["Mo", 0.2591, 0.9875, 0.0584], ["Se", 0.9281, 0.6556, 0.9979], ["Se", 0.9286, 0.6529, 0.1209], ["Mo", 0.0934, 0.1522, 0.0598], ["Se", 0.7589, 0.8195, 0.0011], ["Se", 0.761, 0.8209, 0.1213], ["Mo", 0.2603, 0.4869, 0.0594], ["Se", 0.9258, 0.1514, 0.9986], ["Se", 0.928, 0.1554, 0.1208], ["Mo", 0.4274, 0.8214, 0.0598], ["Se", 0.0953, 0.4878, 0.9974], ["Se", 0.0927, 0.486, 0.12], ["Mo", 0.4275, 0.3209, 0.0589], ["Se", 0.0925, 0.986, 0.9975], ["Se", 0.0956, 0.9876, 0.1213], ["Mo", 0.5926, 0.6519, 0.0609], ["Se", 0.2595, 0.3195, 0.9982], ["Se", 0.261, 0.3202, 0.1205], ["Mo", 0.7595, 0.9878, 0.0606], ["Se", 0.4282, 0.6544, 0.9986], ["Se", 0.4256, 0.6535, 0.1211], ["Mo", 0.5945, 0.1541, 0.0587], ["Se", 0.2609, 0.8213, 0.9982], ["Se", 0.2602, 0.8223, 0.1202], ["Mo", 0.7618, 0.4875, 0.0592], ["Se", 0.4266, 0.1535, 0.9971], ["Se", 0.427, 0.1538, 0.1192], ["Mo", 0.9291, 0.8213, 0.0603], ["Se", 0.5949, 0.4886, 0.9984], ["Se", 0.5943, 0.4846, 0.121], ["Mo", 0.9279, 0.3206, 0.0584], ["Se", 0.594, 0.9861, 0.9984], ["Se", 0.593, 0.989, 0.1212], ["O", 0.206, 0.2301, 0.6538], ["O", 0.9556, 0.8131, 0.404], ["O", 0.778, 0.4613, 0.3909], ["O", 0.1793, 0.9386, 0.8966], ["O", 0.7351, 0.0149, 0.3419], ["O", 0.1342, 0.5386, 0.7062], ["Zn", 0.992, 0.9916, 0.4189], ["O", 0.4901, 0.3395, 0.576], ["Zn", 0.0919, 0.559, 0.7773], ["O", 0.5861, 0.9702, 0.7906], ["O", 0.2362, 0.4752, 0.2983], ["Sr", 0.3959, 0.7469, 0.7605], ["O", 0.6068, 0.2475, 0.2224], ["O", 0.2846, 0.7441, 0.4933], ["Sr", 0.7464, 0.5455, 0.5838], ["O", 0.9813, 0.882, 0.8145], ["Zn", 0.9318, 0.5046, 0.3531], ["O", 0.0812, 0.6367, 0.3147], ["Sr", 0.0389, 0.2479, 0.4716], ["Sr", 0.5102, 0.3417, 0.7787], ["O", 0.8022, 0.2213, 0.4834], ["Sr", 0.9581, 0.9748, 0.6542], ["Sr", 0.1377, 0.7106, 0.8803], ["Sr", 0.7605, 0.0869, 0.7224], ["O", 0.5403, 0.2435, 0.432], ["O", 0.2489, 0.0482, 0.2812], ["Sr", 0.297, 0.0927, 0.68], ["O", 0.4026, 0.3012, 0.3451], ["O", 0.8008, 0.5765, 0.2471], ["O", 0.2063, 0.4781, 0.8033], ["O", 0.067, 0.1454, 0.3744], ["O", 0.4977, 0.8972, 0.2549], ["Sr", 0.3086, 0.1924, 0.8753], ["Sr", 0.2484, 0.1427, 0.5573], ["Sr", 0.136, 0.7647, 0.6805], ["Sr", 0.8951, 0.4636, 0.471], ["Sr", 0.0325, 0.4429, 0.2572], ["O", 0.6305, 0.9158, 0.5377], ["Sr", 0.7398, 0.7987, 0.3644], ["O", 0.8203, 0.9425, 0.457], ["O", 0.4651, 0.0871, 0.6165], ["Sr", 0.6464, 0.3806, 0.3033], ["Zn", 0.0887, 0.2776, 0.6158], ["Sr", 0.1212, 0.6071, 0.5672], ["Sr", 0.4753, 0.897, 0.348], ["O", 0.7489, 0.3292, 0.5998], ["Zn", 0.0187, 0.9388, 0.8822], ["O", 0.3869, 0.8588, 0.8881], ["O", 0.5721, 0.3801, 0.6877], ["Zn", 0.0796, 0.0461, 0.7708], ["O", 0.1921, 0.6515, 0.2103], ["O", 0.2722, 0.1644, 0.7788], ["O", 0.7864, 0.2864, 0.7743], ["O", 0.1824, 0.7514, 0.7945], ["Zn", 0.0048, 0.7899, 0.5765], ["Sr", 0.4999, 0.7435, 0.466], ["O", 0.4886, 0.6068, 0.5379], ["Sr", 0.6515, 0.6059, 0.8735], ["Sr", 0.1544, 0.8555, 0.4634], ["O", 0.5057, 0.1824, 0.8396], ["Zn", 0.2024, 0.5966, 0.4482], ["Sr", 0.3976, 0.6674, 0.2448], ["Sr", 0.7469, 0.6311, 0.7128], ["Zn", 0.7163, 0.0276, 0.4775], ["O", 0.8222, 0.849, 0.8958], ["Sr", 0.4259, 0.5175, 0.3568], ["Sr", 0.1985, 0.2275, 0.2972], ["Sr", 0.4048, 0.0311, 0.2322], ["Sr", 0.4144, 0.9083, 0.5543], ["O", 0.9561, 0.6312, 0.6246], ["Zn", 0.5489, 0.8894, 0.857], ["O", 0.0649, 0.1412, 0.8862], ["O", 0.2227, 0.4683, 0.6034], ["Zn", 0.1902, 0.5726, 0.3487], ["Sr", 0.084, 0.8527, 0.3289], ["Zn", 0.4426, 0.0425, 0.4396], ["Sr", 0.9735, 0.2816, 0.8377], ["O", 0.0973, 0.0442, 0.4808], ["O", 0.1314, 0.9435, 0.6109], ["Sr", 0.5913, 0.2373, 0.522], ["O", 0.7296, 0.0661, 0.8742], ["Sr", 0.7823, 0.9011, 0.8049], ["Zn", 0.8296, 0.4725, 0.798], ["O", 0.9363, 0.6018, 0.7404], ["Sr", 0.7136, 0.1199, 0.2672], ["Sr", 0.4332, 0.459, 0.6363], ["Sr", 0.8934, 0.4234, 0.6772], ["O", 0.9091, 0.9036, 0.2983], ["O", 0.0521, 0.4858, 0.4045], ["O", 0.306, 0.7648, 0.6234], ["O", 0.9819, 0.6787, 0.5173], ["Zn", 0.5757, 0.2751, 0.6324], ["O", 0.1232, 0.4646, 0.5028], ["Zn", 0.6475, 0.7709, 0.5718], ["O", 0.6787, 0.4743, 0.4976], ["O", 0.3454, 0.6632, 0.393], ["O", 0.8438, 0.8167, 0.5584], ["Zn", 0.9342, 0.9837, 0.5234], ["O", 0.5996, 0.6007, 0.4191], ["O", 0.2955, 0.9794, 0.3891], ["Sr", 0.3043, 0.1982, 0.4298], ["Sr", 0.7794, 0.1325, 0.5894], ["O", 0.9699, 0.1908, 0.2589], ["O", 0.5277, 0.7148, 0.8378], ["O", 0.4351, 0.6274, 0.6966], ["O", 0.9367, 0.2275, 0.6622], ["Zn", 0.38, 0.1197, 0.3367], ["Zn", 0.2852, 0.4788, 0.5344], ["Zn", 0.46, 0.9419, 0.6591], ["O", 0.9671, 0.1313, 0.7721], ["O", 0.9767, 0.4991, 0.8411], ["Sr", 0.8053, 0.713, 0.4735], ["O", 0.3598, 0.0511, 0.5015], ["O", 0.6315, 0.9533, 0.6501], ["Zn", 0.9157, 0.0656, 0.3257], ["O", 0.6572, 0.6731, 0.6304], ["O", 0.3071, 0.3465, 0.494], ["O", 0.0738, 0.9189, 0.7191], ["Zn", 0.6441, 0.1538, 0.8163], ["Sr", 0.7608, 0.7584, 0.2416], ["O", 0.997, 0.1484, 0.5611], ["O", 0.4352, 0.4236, 0.8597], ["O", 0.7617, 0.8543, 0.7195], ["O", 0.5458, 0.1286, 0.3193], ["O", 0.7096, 0.5458, 0.8002], ["Sr", 0.7234, 0.2058, 0.3882], ["O", 0.5788, 0.665, 0.2954], ["O", 0.8402, 0.3419, 0.3096], ["Zn", 0.0223, 0.7738, 0.7742], ["Zn", 0.4976, 0.4469, 0.5159], ["O", 0.5629, 0.9742, 0.4317], ["Zn", 0.2839, 0.6072, 0.6575], ["Zn", 0.6092, 0.7821, 0.6735], ["Zn", 0.3653, 0.5284, 0.8369], ["O", 0.3661, 0.9336, 0.7171], ["Sr", 0.3322, 0.9858, 0.798], ["Sr", 0.1454, 0.327, 0.7256], ["Zn", 0.6195, 0.4387, 0.425], ["H", 0.1529, 0.7086, 0.2128], ["H", 0.8942, 0.6005, 0.2489], ["H", 0.968, 0.1405, 0.2301], ["H", 0.655, 0.326, 0.202], ["H", 0.3892, 0.9391, 0.9004], ["H", 0.7236, 0.091, 0.9077], ["H", 0.0343, 0.1441, 0.919], ["H", 0.8012, 0.9144, 0.9092]]}, "definitions": "The barrier for holes is the channel's valence edge less the insulator's, and that for electrons is the insulator's conduction edge less the channel's. By our own rule, the glass's valence edge passes over one filled level for every 20 anions, which in oxides usually puts it 0.2 to 0.7 eV under the highest, and with nitrogen can put it further. Its conduction edge passes over up to as many empty levels that are spread over fewer than ten atoms.", "notes_on_the_results": {"why_null": "Most of this design's stacks have no gap, so charge can cross their interfaces and pin the line-up. The mean barriers are left null, as are those of each stack with no gap."}, "run_times": ["r²SCAN and HSE06 on the channel in our DFT code, 2 runs (3 to 12 atoms): 10 to 58 s each on 16 vCPUs (AMD EPYC).", "melt, quench and vibrations of the glass with PET-MAD, 6 runs (114 atoms): 1,550 to 1,658 s each on 4 vCPUs (AMD EPYC).", "r²SCAN relaxation of the glass in our DFT code, 6 runs (114 atoms): 339 to 932 s each on 16 vCPUs (AMD EPYC).", "levels of the glass in our DFT code, once with HSE06 and twice with dielectric-dependent PBE0, 6 runs (114 atoms): 404 to 827 s each on 16 vCPUs (AMD EPYC, Intel Xeon).", "melt and quench of the film with PET-MAD, 16 runs (146 atoms): 1,194 to 2,770 s each on 4 vCPUs (AMD EPYC, Intel Xeon).", "relaxation of the sheet on the film with PET-MAD and D3, 16 runs (182 atoms): 185 to 622 s each on 4 vCPUs (AMD EPYC, Intel Xeon).", "r²SCAN+rVV10 relaxation of the stack in our DFT code, 16 runs (182 atoms): 108 to 421 s each on 16 vCPUs (AMD EPYC, Intel Xeon)."]}